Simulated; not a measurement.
{"formula": "Zr4CoGa12", "space_group": "Im-3m", "property": "plasma frequency and Fermi velocity", "method": {"name": "r²SCAN", "program": "The DFT code and BoltzTraP2 26.3.1", "known_error": "In our tests on 28 metals, its plasma frequencies missed the measured ones by 13% in the median and were mostly too high, most of all in the magnets Fe and FeSn, at 1.7 and 2.6 times the measured."}, "notes": ["BoltzTraP2 interpolated the bands from 195 irreducible k-points. The sums over the Fermi surface are at 300 K, without spin–orbit coupling. The plasma frequency is Drude's, unscreened. All electrons are taken to have one mean free path λ, which isn't calculated. Correlations that make electrons heavier are left out.", "The remaining notes are on the crystal's structure and ground state.", "r²SCAN puts the magnetic metals Cr, Fe and Co too low in energy beside many of their compounds, so one that has been made can seem unstable, most of all where that element is among its competing phases."], "values": {"plasma_frequency_eV": 4.44, "rms_fermi_velocity_1e5_m_per_s": 5.71, "resistivity_times_mean_free_path_1e-16_ohm_m2": 15.3}, "structure": {"cell": {"a": 8.245}, "sites": [["Zr", "8c", 0.25, 0.25, 0.25], ["Co", "2a", 0, 0, 0], ["Ga", "12d", 0.25, 0, 0.5], ["Ga", "12e", 0.2847, 0, 0]], "relaxed_in": "r²SCAN", "starting_structure": "a calculated one from the Alexandria database"}, "ground_state": {"method": "r²SCAN", "program": "dft", "energy_above_hull_meV_per_atom": 75, "magnetic_order": "none"}, "notes_on_the_results": {"notes": ["On their own k-mesh, these sums have 0.38 states per eV and atom at the Fermi level."]}, "run_times": {"this_property": ["r²SCAN single point with band energies (17 atoms, 6×6×6 k-mesh, bands at 20 k-points): 21 s on 4 vCPUs (Intel Xeon).", "r²SCAN single point with band energies, 6 runs (17 atoms, 6×6×6 k-mesh): from 6 s (bands at 35 k-points) to 61 s (bands at 320 k-points) on 16 vCPUs, summing to 3.3 min.", "BoltzTraP2, band interpolation and Boltzmann transport, 4 runs (17 atoms, 8 bands): from 7 s (20 irreducible k-points) to 9 s (35 irreducible k-points) on 4 vCPUs (Intel Xeon), summing to 31 s.", "Together these used 57 vCPU-minutes."]}}